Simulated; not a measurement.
{"formula": "Lu2OsPd", "space_group": "P4/mmm", "property": "Mössbauer parameters", "of": {"nucleus": "189Os"}, "method": {"name": "r²SCAN", "program": "dft", "known_error": "These runs use's own PAW data, which differ from the ground state's."}, "notes": ["The parameters are for atoms at rest. Velocities are for the γ ray of 36.2 keV. The coupling is eQVzz, for the ground level's tabulated quadrupole moment Q of +860 mb (Stone, IAEA, INDC(NDS)-0833, 2021).", "The isomer shift is against a source of ¹⁸⁹Ir, from the density at the nucleus by a straight line that is fitted to the measured shifts of 5 sites. So few sites, none of them in an alloy, make the known error itself unsure, and three of them are complex ions, which we calculated in salts of our own choice. We haven't compared this nucleus's calculated couplings with measured ones.", "Spin–orbit coupling is left out, which can move the gradients at and beside Lu and Os. In our tests it moved some heavy elements' by next to nothing, and Bi's in Bi₂Se₃ by over half."], "caution": "The crystal's structure or ground state is in some doubt; see the notes after the results.", "structure": {"cell": {"a": 3.372, "c": 6.693}, "sites": [["Lu", "2g", 0, 0, 0.2389], ["Os", "1c", 0.5, 0.5, 0], ["Pd", "1d", 0.5, 0.5, 0.5]], "relaxed_in": "r²SCAN", "starting_structure": "a calculated one from the Alexandria database"}, "values": {"sites": {"Os": {"isomer_shift_mm_per_s": -0.86, "quadrupole_coupling_mm_per_s": 9.59, "Vzz_1e21_V_per_m2": 13.5, "asymmetry": 0, "Vzz_axis": "along c"}}}, "ground_state": {"method": "r²SCAN", "program": "dft", "energy_above_hull_meV_per_atom": 0, "magnetic_order": "none"}, "notes_on_the_results": {"notes": ["By Löwdin's projections in the DFT code, Os's d orbitals hold 7.15 electrons, and dxy + dx²−y² − (dxz + dyz)/2 − dz² is −0.09, with z along the axis of Vzz. These counts move charge from anions to cations, so they compare only between sites with like neighbours, and to about 0.03 electron. A positive imbalance makes Vzz more positive, but uneven p orbitals, which aren't counted, often outweigh it.", "The remaining notes are on the crystal's structure and ground state.", "Learned potentials relaxed some other structures of this formula and put them higher, and DFT didn't calculate them, so one may still be lower."]}, "run_times": {"this_property": ["r²SCAN single point with electric field gradients (4 atoms, 13,520 k-points): 3.8 min on 4 vCPUs (Intel Xeon).", "r²SCAN single point with electric field gradients on a coarser k-mesh as a check (4 atoms, 5,202 k-points): 1.7 min on 4 vCPUs (Intel Xeon).", "r²SCAN single point (4 atoms, 2,744 k-points): 61 s on 4 vCPUs (Intel Xeon).", "Together these used 26 vCPU-minutes."]}}